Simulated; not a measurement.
{"formula": "Ba7Cl2F12", "space_group": "P-6", "property": "relaxed structure and formation energy", "method": {"name": "r²SCAN", "program": "dft", "known_error": "On oxides and halides in our tests, it missed measured formation enthalpies by 0.07 eV per atom and volumes by 1% on average. Its competing phases and elements may have used any of our builds. Put on one zero, their energies agreed within 0.13 meV per atom in nine of ten, but about one magnetic run in fifty ended in another state."}, "notes": ["A learned potential took the relaxation's first steps, and DFT finished it. No distortion of lower symmetry was looked for, except any that an order of spins or orbitals brings, so the crystal may be unstable against one.", "The hull is built from a list of measured and predicted phases of these elements, in the same method. Most of those were relaxed by a learned potential and then loosely by DFT, which in a few left the potential's cell as it was.", "A label such as Ba1 counts that element's sites, in the structure's order.", "The formation energy is relative to bcc Ba, Cl₂ molecules and F₂ molecules.", "Our list of phases has no other structure of this formula, so none was compared.", "The gap of a halide in r²SCAN is typically 25 to 35% too narrow, by our tests."], "structure": {"cell": {"a": 10.638, "c": 4.166}, "sites": [["Ba", "1a", 0, 0, 0], ["Ba", "3j", 0.409, 0.1095, 0], ["Ba", "3k", 0.1128, 0.7112, 0.5], ["Cl", "1c", "1/3", "2/3", 0], ["Cl", "1f", "2/3", "1/3", 0.5], ["F", "3j", 0.1217, 0.2767, 0], ["F", "3j", 0.4314, 0.3688, 0], ["F", "3k", 0.0494, 0.4358, 0.5], ["F", "3k", 0.2159, 0.1179, 0.5]], "relaxed_in": "r²SCAN", "before_relaxation": {"source": "a calculated one from the Materials Project", "space_group": "P-6", "cell": {"a": 10.684, "c": 4.183}, "sites": [["Ba", "1a", 0, 0, 0], ["Ba", "3j", 0.4096, 0.11, 0], ["Ba", "3k", 0.1136, 0.712, 0.5], ["Cl", "1c", "1/3", "2/3", 0], ["Cl", "1f", "2/3", "1/3", 0.5], ["F", "3j", 0.1211, 0.277, 0], ["F", "3j", 0.4306, 0.3683, 0], ["F", "3k", 0.0496, 0.4367, 0.5], ["F", "3k", 0.2155, 0.1174, 0.5]]}}, "values": {"formation_energy_eV_per_atom": -4.025, "energy_above_hull_meV_per_atom": 2, "cohesive_energy_eV_per_atom": 5.33, "band_gap_eV": 6.71, "gap_is_direct": true, "least_direct_gap_eV": 6.71, "density_g_per_cm3": 5.12, "volume_Å3_per_atom": 19.45, "magnetic_order": "none", "dimensions_of_bonding": 3, "is_polar": false, "nearest_neighbours_Å": {"Ba–F": 2.55, "Ba–Cl": 3.32}, "neighbours": {"Ba1": "9 F (3 at 2.55 and 6 at 2.88 Å) [BaF₉ tricapped trigonal prism]", "Ba2": "7 F at 2.59 to 2.96 Å and 2 Cl at 3.32 Å", "Ba3": "7 F at 2.63 to 2.75 Å and 2 Cl at 3.34 Å", "Cl1": "6 Ba at 3.34 Å", "Cl2": "6 Ba at 3.32 Å", "F1": "4 Ba (1 at 2.55, 1 at 2.59 and 2 at 2.63 Å)", "F2 and F3": "4 Ba at 2.62 to 2.75 Å", "F4": "5 Ba (1 at 2.71, 2 at 2.88 and 2 at 2.96 Å)"}, "shortest_distances_of_other_pairs_Å": {"Ba–Ba": 3.9}, "lowest_mixture_of_other_formulas": [{"formula": "BaF2", "space_group": "Fm-3m", "share_of_atoms": 0.714, "formation_energy_eV_per_atom": -4.183, "structure_is_from": "the Materials Project"}, {"formula": "BaClF", "space_group": "P4/nmm", "share_of_atoms": 0.286, "formation_energy_eV_per_atom": -3.637, "structure_is_from": "the Materials Project"}], "energy_above_that_mixture_meV_per_atom": 2}, "notes_on_the_results": {"notes": ["Through its 9 F, Ba1 shares faces with 5 Ba, edges with 6 Ba, and corners with 6 Ba. Through its 2 Cl and 7 F, Ba2 shares faces with 5 Ba, edges with 6 Ba, and corners with 6 Ba. Through its 2 Cl and 7 F, Ba3 shares faces with 4 Ba, edges with 8 Ba, and corners with 4 Ba.", "The relaxed crystal is itself among the listed phases, one from the Materials Project, and the Materials Project or the COD lists a sample in its space group.", "No moments survive from a start with parallel spins.", "The band gap is direct, at Γ."]}, "run_times": {"relaxation_and_ground_state": ["r²SCAN single point, 2 runs (21 atoms): 24 s (144 k-points) and 35 s (54 k-points, spin-polarised) on 4 vCPUs (AMD EPYC).", "r²SCAN relaxation (21 atoms, 54 k-points, 4 steps): 15 s on 16 vCPUs (AMD EPYC).", "r²SCAN single point with band energies (21 atoms, 54 k-points, bands at 36 k-points): 17 s on 16 vCPUs (AMD EPYC).", "r²SCAN single point with band energies (21 atoms, 54 k-points, bands at 3 k-points): 17 s on 4 vCPUs (AMD EPYC).", "Together these used 14 vCPU-minutes."]}}